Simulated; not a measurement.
{"formula": "Nb4WMn5", "space_group": "P4/mmm", "property": "orbital make-up of the electronic states", "method": {"name": "r²SCAN, with Löwdin's projections of the states", "program": "our DFT code", "known_error": "In our tests on 61 crystals, our DFT code and VASP agreed within 0.05 eV on a centre and 1 point on a share nine times in ten, but another choice of orbitals often changes a share by 10 to 60% of itself, and typically moves a centre by 0.1 eV, or by 0.3 for an early metal's d and 0.7 for a metal's p."}, "notes": ["Our DFT code projects the states on free atoms' orbitals, made orthogonal by Löwdin's method, and our own script averages over energy, so counts and shares are approximate.", "A shell's centre is the mean energy of the middle 80% of its filled states, over all its element's atoms, and its marks are the means around their 10% and 90% points. Its count includes its share of the bonds, so a formally empty shell has one too.", "Energies are from the Fermi level, and states are counted down to −12 eV, or −17 for Nb 4d and W 5d. A shell may have gaps between its marks, so its centre is a mean and needn't be a level. Weight in a distant band can pull a mark far out, and the centre too.", "Densities of states are of both spins, and are converged to about 5%, except beside narrow peaks and in dips. Those at the Fermi level are averaged over about 0.1 eV, so beside a steep edge they take in its tail.", "The rest of the states lies in shells that aren't named, such as most elements' outer s, or in no orbital, as between the atoms. Most metals' empty p shells aren't projected on, so their neighbours' counts and shares take in part of that weight.", "These states are calculated without spin–orbit coupling, which would split W 5d."], "values": {"filled_shells": {"Nb 4d": {"electrons_per_atom": 4.3, "centre_eV": -3.0, "lower_mark_eV": -4.6, "upper_mark_eV": -1.4}, "W 5d": {"electrons_per_atom": 4.9, "centre_eV": -3.62, "lower_mark_eV": -5.3, "upper_mark_eV": -1.7}, "Mn 3d": {"electrons_per_atom": 5.9, "centre_eV": -2.22, "lower_mark_eV": -4.0, "upper_mark_eV": -1.0}}, "states_at_the_fermi_level_per_eV_per_atom": 0.37, "mean_states_per_eV_per_atom_in_ranges_from_the_fermi_level": {"−1.5 to 0 eV": 0.73, "−0.3 to 0 eV": 0.32, "0 to 0.3 eV": 0.54, "0 to 1.5 eV": 1.55}, "shares_at_the_fermi_level_percent": {"Mn 3d": 49, "Nb 4d": 28, "W 5d": 11, "the rest": 12}, "states_at_the_fermi_level_per_eV_per_atom_of_its_element": {"Nb 4d": 0.27, "W 5d": 0.4, "Mn 3d": 0.37}}, "structure": {"cell": {"a": 3.033, "c": 15.207}, "sites": [["Nb", "2g", 0, 0, 0.1993], ["Nb", "2g", 0, 0, 0.3997], ["W", "1a", 0, 0, 0], ["Mn", "1d", 0.5, 0.5, 0.5], ["Mn", "2h", 0.5, 0.5, 0.0953], ["Mn", "2h", 0.5, 0.5, 0.2977]], "relaxed_in": "r²SCAN", "starting_structure": "a calculated one from the Alexandria database"}, "ground_state": {"method": "r²SCAN", "program": "our DFT code", "energy_above_hull_meV_per_atom": 128, "magnetic_order": "none"}, "notes_on_the_results": {"notes": ["Within 1.5 eV of the Fermi level the density of states, per eV and atom and averaged over about 0.1 eV, is highest (2.60) at +0.95 eV. Within 1.5 eV of the Fermi level it is lowest (0.29) at −0.40 eV."]}, "run_times": {"this_property": ["Our DFT code, r²SCAN single point with density of states (10 atoms, 432 k-points, 2,420-point k-mesh for the density of states): 22 s on 16 vCPUs (AMD EPYC)."]}}